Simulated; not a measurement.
{"formula": "CsPbCl3", "space_group": "Pm-3m", "property": "the band gap as a Kohn–Sham gap plus an explicit derivative discontinuity", "method": {"name": "the GLLB-SC potential, starting from the crystal as relaxed in r²SCAN+rVV10", "program": "GPAW 26.7.0", "run_in": "GLLB-SC", "in_general": "Kuisma and colleagues' potential (2010) models exact exchange, and jumps when an electron is added. It runs self-consistently on the ground state's structure, in any antiferromagnetic order, without spin–orbit coupling. Against measured gaps (Tran and Blaha's list, 2017), at measured cells, ours err by 0.35 eV without bias for 29 common s–p semiconductors. They average 0.8 eV too high for 19 wide-gap insulators, and 0.9 too low for four copper(I) compounds. GPAW gives the levels and the discontinuity, and our own scripts find the band edges. Any check in JDFTx uses pseudopotentials from an atomic solver of our own, since it can't read GPAW's files."}, "values": {"band_gap_in_GLLB-SC_in_eV": 3.4, "excess_of_the_least_direct_gap_over_the_band_gap_in_GLLB-SC_in_eV": 0}, "structure": {"cell": {"a": 5.627}, "sites": [["Cs", "1a", 0, 0, 0], ["Pb", "1b", 0.5, 0.5, 0.5], ["Cl", "3c", 0, 0.5, 0.5]], "relaxed_in": "r²SCAN+rVV10", "starting_structure": "a calculated one from the Materials Project"}, "notes_on_the_results": {"notes": ["Band gap in GLLB-SC, by GPAW, on the structure that r²SCAN+rVV10 gave: 3.40 eV, direct, at R.", "The Kohn–Sham levels lie 2.50 eV apart, and the derivative discontinuity raises the empty ones by 0.90 eV.", "Band gap in r²SCAN+rVV10 itself, by our DFT code in the ground state: 2.31 eV, direct, at R."]}, "run_times": {"this_calculation": ["GPAW, GLLB-SC ground state and band-edge search (5 atoms, 54 k-points): 43 s on 16 vCPUs (AMD EPYC)."]}}